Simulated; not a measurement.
{"formula": "Fe3Al2", "space_group": "Fdd2", "property": "magnetocrystalline anisotropy and orbital moments", "method": {"name": "r²SCAN with spin–orbit coupling, in the projected form, by second variation, summed by tetrahedra, without the spins' canting", "program": "dft", "known_error": "On 20 ferromagnetic metals in our tests, given their measured structures and orders, it had the measured easy direction for 16 and the anisotropy constant within a factor of two for 10, but another order can reverse its sign. r²SCAN has no unique form for spins that can tilt. On 60 random magnets with small cells, in the DFT code but with smearing, older PAW data and coarser k-meshes, the spin–orbit part in its multicollinear form, which we trust less, differed from the projected form's by a median of 21%, and had the other sign for 6."}, "notes": ["The anisotropy field is 2K/M, the magnetic hardness is √(K/μ₀M²), and the bound on the energy product is for a coercivity as large as that field.", "The anisotropy is for 0 K, and includes the dipolar energy. We haven't tested the orbital moments against measurements.", "An element's sites are numbered as they come in the structure.", "The remaining notes are on the crystal's structure and ground state.", "r²SCAN puts the magnetic metals Cr, Fe and Co too low in energy beside many of their compounds, so one that has been made can seem unstable, most of all where that element is among its competing phases.", "r²SCAN can give a metal moments that are too large, or that the real one lacks, and can choose the wrong order."], "values": {"anisotropy_constant_MJ_per_m3": 0.44, "anisotropy_energy_meV_per_magnetic_atom": 0.058, "easy_axis": "a", "hard_axis": "b", "direction_is_clear_of_the_k_point_error": true, "anisotropy_field_T": 0.82, "magnetic_hardness_parameter": 0.56, "bound_on_the_energy_product_kJ_per_m3": 355, "spin_magnetisation_T": 1.34, "orbital_moments_μB": {"spins along a": {"Fe1": 0.065, "Fe2": 0.063, "Al": -0.002}, "spins along c": {"Fe1": 0.062, "Fe2": 0.057, "Al": -0.003}}}, "structure": {"cell": {"a": 8.737, "b": 12.414, "c": 4.671}, "sites": [["Fe", "8a", 0, 0, 0], ["Fe", "16b", 0.0333, 0.0983, 0.4624], ["Al", "16b", 0.0264, 0.1985, 0.9391]], "relaxed_in": "r²SCAN", "starting_structure": "a calculated one from the Alexandria database"}, "ground_state": {"method": "r²SCAN", "program": "dft", "energy_above_hull_meV_per_atom": 82, "magnetic_order": "ferromagnetic"}, "notes_on_the_results": {"notes": ["Spin–orbit coupling is added to the collinear state by second variation. In r²SCAN the spin moments within atomic spheres are Fe1 2.56, Fe2 2.59, Al −0.10 μB.", "The easiest direction is a. Spins along c cost 0.058 meV per magnetic atom more, and along b, the hardest, 0.087. The barrier between the first two is K = 0.44 MJ/m³, to within about 0.04 from the k-points and how they are summed.", "In meV per magnetic atom, the energy along c less that along a is made of +0.074 from spin–orbit coupling in second variation with smearing, −0.002 from removing the smearing and −0.015 from the dipolar fields between the atoms (without a sample's shape). Half the change in each element's spin–orbit energy is Fe +0.075, Al −0.001. That splits what two elements cause together equally between them, and would add up to the first part if second order were exact.", "Orbital moments are means over a site's atoms, projected on orthogonalised (Löwdin) atomic orbitals, in second variation, and positive where parallel to the atom's spin.", "The dipolar part is summed over the spin density of the run without spin–orbit coupling. It leaves out each atom's field on itself, taking an atom to be all the points that lie nearest to it. With touching spheres as the atoms, it would be −0.014 meV per magnetic atom, in place of −0.015.", "In its projected form, r²SCAN sees the spin density only along the direction that is being tested, so a tilt of the spins away from that direction has no exchange field. Symmetry lets the spins cant when they lie along some of these directions. The projected form leaves out the energy of that canting, which can exceed the whole anisotropy, and reverse its sign.", "The finest k-mesh has 2,592 points. The directions' energies are summed on it by tetrahedra, which have no smearing but converge more slowly with the k-mesh. The density, the spin and orbital moments and the elements' shares have a Gaussian smearing of 0.1 eV. The PAW data and the cutoff, of 561 eV, are the defaults of the DFT code."]}, "run_times": {"this_property": ["r²SCAN single point (10 atoms, 324 k-points, spin-polarised): 66 s on 4 vCPUs (Intel Xeon).", "NumPy and SciPy, dipolar sum over the spin density: 8 s on 4 vCPUs (Intel Xeon).", "r²SCAN single point with force-theorem magnetic anisotropy, continued from the converged state (10 atoms, 324 k-points, 2,592-point k-mesh for the non-self-consistent bands, spin-polarised): 12 min on 4 vCPUs (Intel Xeon).", "Together these used 51 vCPU-minutes."]}}